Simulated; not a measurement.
{"formula": "Pb3SnBr6Cl2", "space_group": "C2/m", "property": "Bader charges", "method": {"name": "r²SCAN+rVV10, with Bader's analysis of the density", "program": "our DFT code", "known_error": "In our tests on over 100 crystals, our DFT code's and VASP's mean charges of an element differed by 0.01 e in the median, and by about 0.3 e at most, in perchlorates, where our DFT code's match a calculation with all the electrons."}, "notes": ["A Bader charge is not an oxidation state: in a salt it's usually smaller, and in an alloy it also counts how the atoms share the space.", "Our own script averages the atoms' charges, and gives any maximum of the density on a bond between two like atoms of a non-metal or metalloid to those atoms.", "The values leave out spin–orbit coupling.", "The remaining notes are on the crystal's structure and ground state.", "Without spin–orbit coupling, the gap in r²SCAN+rVV10 of a halide of Tl or Pb is typically about 10% too narrow.", "With spin–orbit coupling a gap in r²SCAN+rVV10 is usually too narrow, so it needn't be nearer the real one than the gap without."], "values": {"mean_charges_e": {"Pb": 1.26, "Sn": 1.2, "Br": -0.6, "Cl": -0.68}, "mean_basin_volumes_Å3": {"Pb": 25.1, "Sn": 23.3, "Br": 39.9, "Cl": 35.1}}, "structure": {"cell": {"a": 14.721, "b": 8.697, "c": 6.464, "beta": 93.2}, "sites": [["Pb", "2a", 0, 0, 0], ["Pb", "4f", 0.25, 0.25, 0.5], ["Sn", "2d", 0, 0.5, 0.5], ["Br", "4i", 0.3403, 0, 0.7642], ["Br", "8j", 0.0867, 0.2545, 0.7622], ["Cl", "4i", 0.168, 0, 0.2567]], "relaxed_in": "r²SCAN+rVV10", "starting_structure": "a calculated one from the Alexandria database"}, "ground_state": {"method": "r²SCAN+rVV10", "program": "our DFT code", "energy_above_hull_meV_per_atom": 72, "magnetic_order": "none"}, "run_times": {"this_property": ["Our DFT code, r²SCAN+rVV10 single point with Bader charges (12 atoms, 105 k-points): 14 s on 16 vCPUs (Intel Xeon)."]}}